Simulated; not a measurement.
{"formula": "C24H18N10O10", "space_group": "P-1", "property": "relaxed structure and formation energy", "method": {"name": "r²SCAN+rVV10", "program": "dft", "known_error": "On molecular and organic crystals with hydrogen in our tests, none with a Hubbard U, it put 14 formation energies 0.1 eV per atom below their measured enthalpies, and made volumes 5% too small, on average. Its competing phases and elements may have used any of our builds. Put on one zero, their energies agreed within 0.13 meV per atom in nine of ten, but about one magnetic run in fifty ended in another state."}, "notes": ["The hull is built from a list of measured and predicted phases of these elements, in the same method. Most of those were relaxed by a learned potential and then loosely by DFT, which in a few left the potential's cell as it was.", "The formation energy leaves out zero-point energy, which matters with so much hydrogen, and in our tests those of compounds rich in N–H bonds lay 0.06 to 0.19 eV per atom below their measured enthalpies.", "The cohesive energy is relative to free atoms, and not to free molecules.", "An organic compound can lie far above the hull and still keep, since its bonds change only over high barriers.", "The groups are judged by their atoms' distances, and leave out bonds to metals.", "A label such as C1 counts that element's sites, in the structure's order.", "The formation energy is relative to graphite, H₂ molecules, O₂ molecules and N₂ molecules.", "Our list of phases has no other structure of this formula, so none was compared."], "caution": "Some of these results are doubtful; see the notes after them.", "structure": {"cell": {"a": 6.463, "b": 7.709, "c": 12.743, "alpha": 103.37, "beta": 98.48, "gamma": 97.39}, "sites": [["C", "2i", -0.0033, 0.0015, 0.2988], ["C", "2i", 0.0141, 0.5528, 0.744], ["C", "2i", 0.0605, 0.0507, 0.8141], ["C", "2i", 0.0523, 0.8455, 0.119], ["C", "2i", 0.0917, 0.4912, 0.3639], ["C", "2i", 0.1761, 0.9438, 0.3433], ["C", "2i", 0.2335, 0.7923, 0.1664], ["C", "2i", 0.263, 0.3243, 0.1923], ["C", "2i", 0.2968, 0.8418, 0.2802], ["C", "2i", 0.2956, 0.4508, 0.3844], ["C", "2i", 0.3611, 0.6776, 0.0989], ["C", "2i", 0.3822, 0.3636, 0.297], ["H", "2i", -0.0026, 0.8104, 0.0312], ["H", "2i", 0.02, 0.5596, 0.4299], ["H", "2i", 0.0955, 0.9189, 0.6508], ["H", "2i", 0.1715, 0.5196, 0.7633], ["H", "2i", 0.1359, 0.6259, 0.9559], ["H", "2i", 0.3257, 0.2563, 0.1225], ["H", "2i", 0.3532, 0.5142, 0.9468], ["H", "2i", 0.4382, 0.8015, 0.3177], ["H", "2i", 0.4628, 0.6741, 0.6887], ["O", "2i", 0.1936, 0.1328, 0.5144], ["O", "2i", 0.2758, 0.0177, 0.9662], ["O", "2i", 0.3217, 0.8841, 0.5046], ["O", "2i", 0.3548, 0.911, 0.8072], ["O", "2i", 0.4631, 0.345, 0.8572], ["N", "2i", 0.0685, 0.3656, 0.1711], ["N", "2i", 0.2357, 0.9907, 0.4628], ["N", "2i", 0.2449, 0.9896, 0.8664], ["N", "2i", 0.2747, 0.6001, 0.9943], ["N", "2i", 0.4018, 0.4978, 0.4949]], "relaxed_in": "r²SCAN+rVV10", "before_relaxation": {"source": "a measured one from the Crystallography Open Database", "space_group": "P-1", "cell": {"a": 6.604, "b": 8.095, "c": 13.127, "alpha": 106.49, "beta": 98.86, "gamma": 95.89}, "sites": [["C", "2i", 0.0009, 0.0031, 0.298], ["C", "2i", 0.0034, 0.5458, 0.7393], ["C", "2i", 0.0553, 0.05, 0.8128], ["C", "2i", 0.0547, 0.8464, 0.1204], ["C", "2i", 0.1029, 0.499, 0.3664], ["C", "2i", 0.1738, 0.9462, 0.3412], ["C", "2i", 0.2282, 0.7924, 0.1655], ["C", "2i", 0.2613, 0.3263, 0.1956], ["C", "2i", 0.2897, 0.8427, 0.2779], ["C", "2i", 0.2993, 0.4563, 0.3845], ["C", "2i", 0.3547, 0.6759, 0.098], ["C", "2i", 0.3799, 0.3666, 0.298], ["H", "2i", 0.016, 0.819, 0.0487], ["H", "2i", 0.0436, 0.5563, 0.4237], ["H", "2i", 0.073, 0.931, 0.6581], ["H", "2i", 0.141, 0.512, 0.7521], ["H", "2i", 0.164, 0.629, 0.9636], ["H", "2i", 0.311, 0.266, 0.134], ["H", "2i", 0.335, 0.529, 0.9563], ["H", "2i", 0.399, 0.806, 0.3113], ["H", "2i", 0.485, 0.66, 0.6845], ["O", "2i", 0.1917, 0.1348, 0.5123], ["O", "2i", 0.2717, 0.0207, 0.9611], ["O", "2i", 0.3179, 0.8945, 0.4992], ["O", "2i", 0.3445, 0.9117, 0.8032], ["O", "2i", 0.477, 0.3481, 0.8586], ["N", "2i", 0.0723, 0.3693, 0.1749], ["N", "2i", 0.2325, 0.9956, 0.4596], ["N", "2i", 0.2384, 0.9903, 0.8631], ["N", "2i", 0.2727, 0.6006, 0.9946], ["N", "2i", 0.4062, 0.5064, 0.495]]}}, "values": {"formation_energy_eV_per_atom": -0.101, "energy_above_hull_meV_per_atom": 435, "cohesive_energy_eV_per_atom": 5.0, "band_gap_eV": 1.93, "gap_is_direct": false, "least_direct_gap_eV": 1.96, "density_g_per_cm3": 1.67, "volume_Å3_per_atom": 9.71, "magnetic_order": "none", "covalent_groups_of_non_metals_per_formula_unit": {"C7H5N3O5": 2, "C10H8N4": 1}, "dimensions_of_bonding": 0, "is_polar": false, "nearest_neighbours_Å": {"H–N": 1.02, "C–H": 1.08, "O–N": 1.22, "C–O": 1.24, "N–N": 1.25, "C–N": 1.33, "C–C": 1.38}, "neighbours": {"C1, C4, C5, C9 and C12": "1 H at 1.08 Å and 2 C at 1.38 to 1.39 Å (C–C–C 116 to 119°)", "C2 and C8": "1 H at 1.08 to 1.09 Å, 1 N at 1.34 Å and 1 C at 1.38 to 1.39 Å (N–C–C 123°)", "C3, C6 and C10": "2 C at 1.38 to 1.39 Å and 1 N at 1.41 to 1.46 Å", "C7": "3 C (2 at 1.39 and 1 at 1.50 Å)", "C11": "1 O at 1.24 Å, 1 N at 1.33 Å (O–C–N 123°) and 1 C at 1.50 Å", "H1, H2, H3, H4, H6, H8 and H9": "1 C at 1.08 to 1.09 Å", "H5": "1 N at 1.02 Å, facing 1 N at 1.95 Å (N–H···N 155°)", "H7": "1 N at 1.03 Å, facing 1 O at 1.82 Å (N–H···O 173°)", "O1, O2, O3 and O4": "1 N at 1.22 to 1.23 Å", "O5": "1 C at 1.24 Å", "N1": "2 C at 1.34 Å (118° apart)", "N2 and N3": "2 O at 1.22 to 1.23 Å (124 to 125° apart) and 1 C at 1.46 Å", "N4": "2 H at 1.02 and 1.03 Å (117° apart) and 1 C at 1.33 Å", "N5": "1 N at 1.25 Å and 1 C at 1.41 Å (N–N–C 114°)"}, "lowest_mixture_of_other_formulas": [{"formula": "NH4HCO3", "space_group": "Pccn", "share_of_atoms": 0.484, "formation_energy_eV_per_atom": -0.965, "structure_is_from": "the Materials Project"}, {"formula": "C", "share_of_atoms": 0.331}, {"formula": "N2", "space_group": "P4_2/mnm", "share_of_atoms": 0.097, "formation_energy_eV_per_atom": -0.047, "structure_is_from": "the Materials Project"}, {"formula": "NH4CH2O2N", "space_group": "Ibam", "share_of_atoms": 0.089, "formation_energy_eV_per_atom": -0.731, "structure_is_from": "the Materials Project"}], "energy_above_that_mixture_meV_per_atom": 435}, "measured": ["Measured at an unlisted temperature: a = 6.604 Å, b = 8.095 Å, c = 13.127 Å, α = 106.49°, β = 98.86° and γ = 95.89° (Ravat et al., Crystal Growth & Design, 2015; COD 4513103). The relaxed volume is 8.3% smaller. In the measured cell, the relaxed fractional coordinates put every atom but H within 0.13 Å of its measured place, and every H within 0.27 Å. A measured place of H is often rough, above all where it was found with X-rays, which hardly see H and put it too near the atom that it is bonded to."], "notes_on_the_results": {"notes": ["DFT reaches this structure both by itself and after a learned potential has taken the relaxation's first steps. No distortion of lower symmetry was looked for, except any that an order of spins or orbitals brings, so the crystal may be unstable against one.", "Its volume ends 8% smaller than in the measured structure from which it began. The calculation leaves out thermal and zero-point expansion.", "The strongest bonds, judged by their lengths, form separate C₁₀H₈N₄ and C₇H₅O₅N₃ groups, and the shortest contact between those is H–O at 1.82 Å. That joins two of one kind of part, and not parts of different kinds. Between atoms other than H it is O–O at 2.76 Å.", "No moments survive from a start with parallel spins.", "The band gap is indirect, from the zone-boundary point k = (0.5, 0, −0.5) to the zone-boundary point k = (0, 0.5, −0.5). The least direct gap lies at the zone-boundary point k = (0, 0.5, −0.5). Here k is in the reciprocal axes of the conventional cell.", "In our tests on crystals of molecules, so narrow a gap in r²SCAN+rVV10 was typically 25 to 40% narrower than HSE06's, which may itself be too narrow."]}, "run_times": {"relaxation_and_ground_state": ["The learned potential PET-MAD, first guess at the structure, which DFT may not use (62 atoms): 29 s on 4 vCPUs (Intel Xeon).", "r²SCAN+rVV10 single point, 2 runs (62 atoms, 18 k-points, spin-polarised): 10 to 13 s each on 16 vCPUs (AMD EPYC).", "r²SCAN+rVV10 relaxation, 5 runs (62 atoms): from 13 s (12 k-points, 6 steps) to 53 s (12 k-points, 13 steps) on 16 vCPUs (AMD EPYC), summing to 2.4 min.", "r²SCAN+rVV10 single point with band energies, 3 runs (62 atoms, 24 k-points): from 13 s (bands at 30 k-points) to 25 s (bands at 104 k-points) on 16 vCPUs (AMD EPYC), summing to 52 s.", "Together these used 60 vCPU-minutes."]}}